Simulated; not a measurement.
{"formula": "Ag4Ge2Te5", "space_group": "R-3m", "property": "relaxed structure and formation energy", "method": {"name": "r²SCAN+rVV10", "program": "dft"}, "notes": ["A learned potential took the relaxation's first steps, and DFT finished it. No distortion of lower symmetry was looked for, except any that an order of spins or orbitals brings, so the crystal may be unstable against one.", "The values with spin–orbit coupling rest on a further run, with no atom moved. All the others leave it out.", "The hull is built from a list of measured and predicted phases of these elements, in the same method. Most of those were relaxed by a learned potential and then loosely by DFT, which in a few left the potential's cell as it was.", "In our tests the cohesive energies of 22 transition metals missed by 0.4 eV per atom on average, and a compound carries its elements' errors in proportion.", "The states at the Fermi level are averaged over about 0.1 eV.", "A label such as Ag1 counts that element's sites, in the structure's order.", "The formation energy is relative to fcc Ag, diamond Ge and trigonal Te.", "Our list of phases has no other structure of this formula, so none was compared."], "structure": {"cell": {"a": 4.239, "c": 57.159}, "sites": [["Ag", "6c", 0, 0, 0.0832], ["Ag", "6c", 0, 0, 0.1809], ["Ge", "6c", 0, 0, 0.3629], ["Te", "3a", 0, 0, 0], ["Te", "6c", 0, 0, 0.1304], ["Te", "6c", 0, 0, 0.2746]], "relaxed_in": "r²SCAN+rVV10", "before_relaxation": {"source": "a calculated one from the Alexandria database", "space_group": "R-3m", "cell": {"a": 4.318, "c": 57.46}, "sites": [["Ag", "6c", 0, 0, 0.0828], ["Ag", "6c", 0, 0, 0.1817], ["Ge", "6c", 0, 0, 0.3629], ["Te", "3a", 0, 0, 0], ["Te", "6c", 0, 0, 0.1306], ["Te", "6c", 0, 0, 0.2748]]}}, "values": {"formation_energy_eV_per_atom": 0.018, "energy_above_hull_meV_per_atom": 89, "cohesive_energy_eV_per_atom": 3.01, "band_gap_eV": 0.0, "states_at_fermi_level_per_eV_per_atom": 0.43, "unenhanced_sommerfeld_coefficient_mJ_per_K2_per_mol_of_atoms": 1.02, "density_g_per_cm3": 6.8, "volume_Å3_per_atom": 26.95, "magnetic_order": "none", "formation_energy_with_spin_orbit_eV_per_atom": 0.022, "band_gap_with_spin_orbit_eV": 0.0, "states_at_fermi_level_with_spin_orbit_per_eV_per_atom": 0.42, "dimensions_of_bonding": 3, "is_polar": false, "nearest_neighbours_Å": {"Ag–Te": 2.7, "Ge–Te": 2.96}, "neighbours": {"Ag1": "4 Te (1 at 2.70 and 3 at 2.82 Å) [AgTe₄ tetrahedron, angles 97 to 120°]", "Ag2": "4 Te (3 at 2.75 and 1 at 2.89 Å) and 3 Ag at 2.94 Å [AgTe₄ tetrahedron, angles 101 to 117°]", "Ge": "6 Te (3 at 2.96 and 3 at 2.98 Å) [GeTe₆ octahedron]", "Te1": "6 Ge at 2.98 Å", "Te2": "5 Ag (1 at 2.70, 3 at 2.75 and 1 at 2.89 Å)", "Te3": "3 Ag at 2.82 Å and 3 Ge at 2.96 Å"}, "shortest_distances_of_other_pairs_Å": {"Ag–Ge": 3.92}, "lowest_mixture_of_other_formulas": [{"formula": "Ag8GeTe6", "space_group": "Pna2_1", "share_of_atoms": 0.682, "formation_energy_eV_per_atom": -0.076, "structure_is_by_analogy": true}, {"formula": "GeTe", "space_group": "R-3m", "share_of_atoms": 0.273, "formation_energy_eV_per_atom": -0.069, "structure_is_from": "Alexandria"}, {"formula": "Te", "share_of_atoms": 0.045}], "energy_above_that_mixture_meV_per_atom": 89}, "notes_on_the_results": {"notes": ["Through its 4 Te, Ag1 shares edges with 3 Ge, and corners with 10 Ag (Ag–Te–Ag 97 to 180°) and 3 Ge. Through its 4 Te, Ag2 shares edges with 3 Ag, and corners with 10 Ag (Ag–Te–Ag 101 to 180°). Through its 6 Te, Ge shares edges with 3 Ag and 9 Ge, and corners with 3 Ag and 3 Ge (Ge–Te–Ge 180°).", "No lower state came from starting with parallel spins."], "on_the_method": {"known_error": "On compounds with a large volume per atom in our tests, it missed measured formation enthalpies by 0.06 eV per atom and volumes by 1.7% on average. Its competing phases and elements may have used any of our builds. Put on one zero, their energies agreed within 0.13 meV per atom in nine of ten, but about one magnetic run in fifty ended in another state."}}, "run_times": {"relaxation_and_ground_state": ["The learned potential PET-MAD, first guess at the structure, which DFT may not use (11 atoms): 13 s on 4 vCPUs (Intel Xeon).", "r²SCAN+rVV10 single point, 2 runs (11 atoms): 13 s (169 k-points, light settings) and 18 s (49 k-points, spin-polarised) on 4 vCPUs (AMD EPYC).", "r²SCAN+rVV10 single point, 3 runs (11 atoms): from 5 s (361 k-points) to 25 s (169 k-points, spin-polarised, light settings) on 16 vCPUs, summing to 40 s.", "r²SCAN+rVV10 relaxation (11 atoms, 169 k-points, 5 steps): 9 s on 16 vCPUs (AMD EPYC).", "r²SCAN+rVV10 single point with band energies (11 atoms, 196 k-points, bands at 111 k-points): 33 s on 16 vCPUs (Intel Xeon).", "r²SCAN+rVV10 single point with density of states (11 atoms, 100 k-points, 800-point k-mesh for the density of states): 8 s on 16 vCPUs (AMD EPYC).", "r²SCAN+rVV10+SOC single point with density of states (11 atoms, 100 k-points, 800-point k-mesh for the density of states): 38 s on 16 vCPUs (Intel Xeon).", "Together these used 37 vCPU-minutes."]}}